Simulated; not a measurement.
{"material": "amorphous SiO₂/largely crystalline HfO₂ with an oxide layer of 75% Ba and 25% Ge", "family": "dipole layers between amorphous silica and largely crystalline hafnia", "design": {"dopant": "Ba", "codopant": "Ge", "share": 25}, "added_cations_1e14_per_cm2": {"Ba": 5.44, "Ge": 1.81}, "method": "Learned potentials made this structure. NEP89 quenched the two films, and PET-MAD relaxed them, and then, with every mass set to 25 u, melted the middle of the stack at 5000 K, held it at 3200 K for 4.5 ps, cooled it to 1400 K in 9 ps and then to 100 K, and relaxed it. r²SCAN at 500 eV (PAW, Γ point, dipole correction) then relaxed it for up to 12 steps, towards 0.12 eV/Å. Atoms tagged 0 stayed where the potentials put them, and those tagged 2 moved as one body. The undoped stacks' and crystalline oxides' values were calculated beforehand in the DFT code, with the same PAW files. A threshold shift is the vacuum step of a blank, which is the same stack with a layer of HfO₂, less this stack's.", "check_against_measurements": "This method missed its check: for six elements, differences between mean shifts were 0.32 V off, where 0.25 was allowed and predicting no change gives 0.44. That supports a large change's direction, and not its size. The other quantities are unchecked. No measured shift was compared for Ba. No measured shift was compared for Ge.", "limits": "There is no silicon channel, gate metal or fixed charge, and the layer was put at the interface by hand. The potentials have no explicit long-range electrostatics. PET-MAD's energies favour large dipoles more than r²SCAN's do, so it probably exaggerates differences between layers. The slab's free faces can set its gap. The melt's height is fixed by an assumed volume for each oxide, which the added thickness mostly repeats.", "note": "This is one small glass. Its step scatters from glass to glass by 0.6 to 1.2 V, depending on the layer, so only the mean of many is a prediction. A state's shares are as the DFT code divides it among the atoms, and another division would give other shares.", "zero_of_the_shifts": "The blank only adds HfO₂ to HfO₂, which should shift nothing, yet its vacuum step lies 0.26 ± 0.05 V from that of the stack with no layer, for an unknown cause. So the zero of these shifts is unsure by about that much, and those from the blank were mostly more negative than the measured ones.", "threshold_shift_of_all_cells_V": {"mean": -1.152, "standard_error": 0.093, "cells": 126, "mean_from_the_stack_with_no_layer": -0.889}, "r2SCAN": {"vacuum_step_hafnia_less_silica_eV": -1.284, "slab_gap_eV": 3.731, "highest_filled_state_shares": {"O": 0.96, "Si": 0.04, "Hf": 0.0, "Ge": 0.0, "Ba": 0.0}, "lowest_empty_state_shares": {"O": 0.58, "Si": 0.01, "Hf": 0.13, "Ge": 0.11, "Ba": 0.17}, "threshold_shift_V": 0.51, "largest_force_left_eV_per_angstrom": 0.096, "dopants": {"Ba": {"effective_coordination_number": 5.9, "oxygen_bond_angstrom": 2.76, "share_of_its_oxygens_on_Si": 0.41, "share_of_its_oxygens_on_Hf": 0.56}, "Ge": {"effective_coordination_number": 3.98, "oxygen_bond_angstrom": 1.765, "share_of_its_oxygens_on_Si": 0.0, "share_of_its_oxygens_on_Hf": 0.88}}, "Si_O_Si_bridges": 46, "oxygens_on_one_Si": 5, "O_O_bonds": 0}, "structure_from_the_learned_potentials": {"cell_angstrom": [10.5, 10.5, 30.0], "elements": "O O O O O O Si O O O O Si O Si O O O O O O Si Si O O O Si O O Si Si O O Si O O O Si Si O O O Si O Si O Si O O O O O Si Si Si O O Si Si O Si O Si O Si O O O Si O O O Si O O O Hf O O O Hf Hf Hf O O O Hf Hf O O O O O O O O O O O Hf O O Hf O Hf O Hf O O Hf Hf O O Hf O O Hf Hf Hf O O O O O Hf Hf Hf O O O O O O Hf O O O Hf Hf O O Hf Hf O O O O O O Ge O Ge Ba O O O O Ba Ba O Ba Ba Ba", "tags": "100011010110110101000100011010111101001101001011100110001101101100100010121122221211212212122221111112212112212121122112222121111212211211122212111111111111111111", "positions_angstrom": [[0.584, 4.782, 10.374], [0.661, 9.747, 8.389], [6.392, 0.08, 6.124], [7.056, 6.276, 8.014], [9.417, 1.35, 12.071], [6.69, 4.361, 9.974], [3.548, 4.322, 8.636], [1.374, 0.665, 13.148], [1.014, 5.761, 5.766], [3.961, 9.815, 12.839], [7.503, 10.305, 10.898], [2.032, 4.522, 6.065], [2.17, 9.24, 10.846], [6.51, 9.198, 10.135], [0.21, 8.219, 6.271], [8.694, 1.814, 9.597], [8.786, 9.761, 7.114], [3.534, 5.519, 9.725], [6.623, 9.384, 8.539], [3.448, 2.837, 9.283], [7.683, 5.137, 8.945], [3.668, 9.048, 11.466], [4.848, 4.446, 7.667], [6.923, 8.059, 6.189], [3.56, 4.6, 5.413], [10.341, 6.103, 9.725], [6.482, 3.061, 12.446], [0.083, 6.417, 8.178], [1.409, 10.296, 9.812], [8.781, 2.547, 8.139], [6.986, 7.736, 10.709], [0.171, 5.8, 12.848], [1.092, 9.806, 14.087], [10.166, 10.291, 14.757], [0.452, 0.403, 6.011], [2.539, 5.014, 12.146], [10.4, 6.648, 6.568], [6.131, 1.59, 6.692], [5.002, 5.115, 11.837], [6.474, 7.754, 13.334], [1.228, 3.154, 5.616], [0.969, 4.663, 11.951], [7.602, 1.926, 7.251], [0.953, 1.858, 6.577], [8.883, 7.738, 12.585], [5.069, 4.354, 6.06], [8.767, 5.851, 9.917], [4.963, 9.349, 10.506], [7.474, 5.518, 12.26], [2.431, 1.623, 7.187], [10.278, 2.245, 7.631], [0.555, 1.57, 12.043], [8.949, 0.579, 10.645], [3.51, 1.493, 8.379], [5.62, 2.829, 5.74], [5.017, 1.381, 7.845], [7.389, 7.161, 12.181], [6.437, 4.399, 11.593], [8.871, 6.285, 6.081], [3.678, 5.824, 11.297], [1.3, 1.342, 10.622], [7.275, 6.494, 6.423], [0.471, 1.404, 20.944], [10.443, 7.375, 12.325], [2.263, 4.556, 7.677], [8.531, 4.134, 8.007], [10.161, 10.053, 10.476], [10.399, 9.663, 6.944], [6.222, 5.468, 5.668], [3.064, 0.186, 9.188], [0.783, 8.424, 13.207], [7.186, 9.444, 7.003], [6.531, 0.002, 18.408], [3.979, 10.228, 24.574], [5.377, 2.472, 18.51], [0.251, 0.127, 19.336], [9.215, 2.581, 22.573], [7.475, 7.788, 24.529], [7.481, 10.231, 24.577], [5.726, 3.829, 24.157], [5.463, 2.981, 20.481], [7.478, 1.17, 23.052], [4.299, 2.196, 15.731], [7.95, 1.723, 16.22], [3.976, 2.535, 24.524], [7.39, 2.149, 18.173], [3.981, 6.415, 23.051], [9.228, 0.051, 22.763], [2.754, 4.306, 17.483], [3.976, 4.978, 24.582], [2.422, 7.148, 18.79], [2.221, 2.575, 22.572], [0.481, 4.975, 24.587], [9.223, 7.829, 22.571], [5.73, 0.052, 22.76], [7.879, 3.711, 19.503], [4.226, 1.214, 20.939], [4.976, 5.771, 17.809], [2.379, 1.9, 20.502], [7.752, 6.082, 20.871], [3.413, 3.624, 20.218], [5.731, 9.08, 24.149], [5.724, 2.578, 22.569], [4.786, 3.898, 16.63], [7.476, 4.98, 24.586], [9.547, 4.761, 20.268], [8.569, 9.425, 16.661], [0.471, 2.533, 24.527], [9.225, 3.83, 24.161], [6.928, 5.563, 18.71], [5.73, 5.299, 22.767], [0.716, 10.258, 17.423], [7.478, 6.418, 23.057], [3.736, 6.555, 20.949], [2.198, 9.395, 15.164], [2.232, 9.077, 24.149], [0.482, 6.412, 23.054], [6.038, 10.132, 20.424], [7.199, 7.673, 18.474], [2.237, 7.824, 22.565], [7.471, 2.537, 24.529], [3.985, 7.786, 24.522], [9.229, 5.303, 22.774], [3.626, 5.476, 19.269], [3.978, 1.166, 23.049], [9.783, 0.835, 16.485], [9.11, 6.022, 18.776], [7.661, 9.193, 20.805], [10.334, 8.735, 19.525], [0.486, 7.783, 24.521], [5.562, 4.917, 20.026], [2.23, 5.297, 22.764], [9.229, 9.082, 24.154], [5.166, 4.845, 15.026], [4.496, 9.008, 19.912], [0.479, 10.224, 24.58], [8.867, 7.699, 20.393], [2.754, 8.278, 20.386], [6.916, 1.472, 20.615], [2.226, 0.049, 22.76], [0.477, 1.165, 23.054], [2.227, 3.829, 24.157], [2.159, 10.215, 19.958], [5.731, 7.828, 22.565], [9.22, 1.209, 18.491], [6.908, 4.085, 17.167], [0.776, 3.148, 12.508], [5.804, 9.022, 16.139], [1.33, 3.275, 17.785], [0.323, 2.66, 16.491], [7.006, 9.076, 17.401], [3.646, 0.138, 17.145], [0.528, 3.966, 19.196], [3.674, 7.373, 11.735], [0.102, 6.363, 20.955], [1.968, 1.815, 18.534], [0.332, 7.726, 17.156], [7.67, 3.989, 14.624], [0.276, 7.296, 10.741], [4.322, 7.472, 14.58], [7.601, 9.895, 14.065], [3.964, 1.998, 13.171]]}, "structure_after_r2SCAN": {"cell_angstrom": [10.5, 10.5, 30.0], "elements": "O O O O O O Si O O O O Si O Si O O O O O O Si Si O O O Si O O Si Si O O Si O O O Si Si O O O Si O Si O Si O O O O O Si Si Si O O Si Si O Si O Si O Si O O O Si O O O Si O O O Hf O O O Hf Hf Hf O O O Hf Hf O O O O O O O O O O O Hf O O Hf O Hf O Hf O O Hf Hf O O Hf O O Hf Hf Hf O O O O O Hf Hf Hf O O O O O O Hf O O O Hf Hf O O Hf Hf O O O O O O Ge O Ge Ba O O O O Ba Ba O Ba Ba Ba", "tags": "100011010110110101000100011010111101001101001011100110001101101100100010121122221211212212122221111112212112212121122112222121111212211211122212111111111111111111", "positions_angstrom": [[0.556, 4.791, 10.336], [0.661, 9.747, 8.389], [6.392, 0.08, 6.124], [7.056, 6.276, 8.014], [9.415, 1.465, 12.002], [6.683, 4.326, 9.935], [3.548, 4.322, 8.636], [1.281, 0.687, 13.142], [1.014, 5.761, 5.766], [3.988, 9.725, 12.918], [7.514, 10.319, 10.891], [2.032, 4.522, 6.065], [2.188, 9.276, 10.876], [6.504, 9.23, 10.136], [0.21, 8.219, 6.271], [8.676, 1.814, 9.579], [8.786, 9.761, 7.114], [3.488, 5.558, 9.672], [6.623, 9.384, 8.539], [3.448, 2.837, 9.283], [7.683, 5.137, 8.945], [3.686, 9.081, 11.485], [4.848, 4.446, 7.667], [6.923, 8.059, 6.189], [3.56, 4.6, 5.413], [10.306, 6.114, 9.71], [6.457, 3.043, 12.422], [0.083, 6.417, 8.178], [1.411, 10.31, 9.82], [8.781, 2.547, 8.139], [6.882, 7.757, 10.738], [0.08, 5.815, 12.791], [0.79, 9.853, 14.005], [9.807, 10.34, 14.516], [0.452, 0.403, 6.011], [2.477, 5.143, 12.113], [10.4, 6.648, 6.568], [6.131, 1.59, 6.692], [4.898, 4.962, 11.724], [6.321, 7.695, 13.394], [1.228, 3.154, 5.616], [0.923, 4.714, 11.913], [7.602, 1.926, 7.251], [0.953, 1.858, 6.577], [8.765, 7.692, 12.572], [5.069, 4.354, 6.06], [8.738, 5.862, 9.929], [4.983, 9.495, 10.562], [7.339, 5.53, 12.221], [2.431, 1.623, 7.187], [10.278, 2.245, 7.631], [0.549, 1.612, 12.008], [8.954, 0.609, 10.647], [3.51, 1.493, 8.379], [5.62, 2.829, 5.74], [5.017, 1.381, 7.845], [7.257, 7.177, 12.223], [6.396, 4.363, 11.539], [8.871, 6.285, 6.081], [3.663, 5.857, 11.235], [1.312, 1.368, 10.598], [7.275, 6.494, 6.423], [-0.188, 1.667, 20.546], [10.312, 7.393, 12.265], [2.263, 4.556, 7.677], [8.531, 4.134, 8.007], [10.173, 10.088, 10.485], [10.399, 9.663, 6.944], [6.222, 5.468, 5.668], [3.064, 0.186, 9.188], [0.644, 8.467, 13.103], [7.186, 9.444, 7.003], [5.94, 0.217, 18.104], [3.297, 10.49, 24.168], [4.773, 2.658, 18.16], [-0.405, 0.32, 19.001], [8.534, 2.843, 22.167], [6.794, 8.05, 24.123], [6.799, 10.492, 24.171], [5.045, 4.091, 23.751], [4.819, 3.226, 20.099], [6.796, 1.432, 22.646], [3.691, 2.288, 15.545], [7.322, 1.873, 15.895], [3.295, 2.797, 24.118], [6.805, 2.31, 17.877], [3.3, 6.677, 22.645], [8.546, 0.313, 22.357], [2.126, 4.537, 17.05], [3.294, 5.24, 24.176], [1.803, 7.404, 18.365], [1.54, 2.837, 22.165], [-0.2, 5.237, 24.18], [8.542, 8.091, 22.165], [5.048, 0.314, 22.353], [7.204, 3.905, 19.236], [3.558, 1.477, 20.537], [4.374, 6.005, 17.363], [1.716, 2.172, 20.083], [7.09, 6.318, 20.466], [2.768, 3.888, 19.795], [5.049, 9.342, 23.743], [5.042, 2.84, 22.162], [4.215, 3.982, 16.364], [6.795, 5.242, 24.18], [8.92, 4.954, 19.871], [7.991, 9.648, 16.356], [-0.21, 2.795, 24.121], [8.544, 4.092, 23.755], [6.314, 5.777, 18.361], [5.048, 5.561, 22.361], [0.103, 10.492, 17.116], [6.796, 6.68, 22.65], [3.059, 6.8, 20.537], [1.76, 9.349, 15.174], [1.55, 9.339, 23.743], [-0.2, 6.674, 22.648], [5.37, 10.336, 20.107], [6.647, 7.901, 18.17], [1.556, 8.086, 22.158], [6.789, 2.798, 24.123], [3.304, 8.047, 24.116], [8.548, 5.564, 22.368], [2.999, 5.728, 18.844], [3.296, 1.428, 22.643], [9.17, 0.95, 16.104], [8.458, 6.158, 18.356], [7.007, 9.416, 20.445], [9.734, 8.915, 19.18], [-0.195, 8.045, 24.115], [4.894, 5.165, 19.62], [1.548, 5.559, 22.358], [8.547, 9.343, 23.748], [4.64, 4.728, 14.656], [3.823, 9.251, 19.512], [-0.202, 10.486, 24.174], [8.201, 7.923, 19.983], [2.07, 8.51, 19.982], [6.261, 1.678, 20.274], [1.544, 0.311, 22.354], [-0.205, 1.427, 22.648], [1.546, 4.09, 23.751], [1.51, 10.465, 19.589], [5.049, 8.089, 22.158], [8.614, 1.418, 18.137], [6.334, 4.258, 16.888], [0.844, 3.19, 12.465], [5.22, 9.211, 15.895], [0.695, 3.495, 17.35], [-0.378, 2.912, 16.088], [6.444, 9.306, 17.11], [3.056, 0.237, 16.96], [-0.096, 4.176, 18.786], [3.762, 7.396, 11.646], [-0.562, 6.575, 20.55], [1.36, 2.062, 18.115], [-0.237, 7.956, 16.745], [7.488, 4.163, 14.602], [0.219, 7.326, 10.7], [3.944, 7.43, 14.553], [6.515, 10.233, 13.745], [3.759, 2.673, 13.092]]}, "run_times": ["melt and quench of 2 cells with the learned potential PET-MAD, 64 runs (162 atoms): 2,371 to 5,927 s each on 4 vCPUs (AMD EPYC, Intel Xeon).", "r²SCAN relaxation, 126 runs (162 atoms): 121 to 983 s each on 16 vCPUs (AMD EPYC, Intel Xeon).", "HSE06 single point, 4 runs (162 atoms): 377 to 1,024 s each on 16 vCPUs (AMD EPYC, Intel Xeon).", "r²SCAN relaxation (162 atoms): 635 s on 16 vCPUs (AMD EPYC)."]}